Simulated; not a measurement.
{"formula": "Mg3MnO4", "space_group": "I4/mmm", "property": "magnetic ground state among collinear orders", "method": {"name": "r²SCAN+U (U = 1.7 eV on Mn)", "program": "dft", "known_error": "On oxides and halides with a U in our tests, it told rightly whether a magnet has a net moment or is an antiferromagnet in 158 of 184, missed measured ordered moments by 0.3 μB on average, and gave an order to 10 of 11 that really have none."}, "notes": ["The moments are spins alone, and a site's is that within a sphere whose radius is about 0.4 of its atom's shortest bond.", "A label such as O2 counts that element's sites, in the structure's order.", "In our tests on oxides of divalent Mn or Ni, the gap in r²SCAN with a U was mostly too narrow, by up to 1.8 eV."], "caution": "Some of these results are doubtful; see the notes after them.", "structure": {"cell": {"a": 4.278, "c": 8.566}, "sites": [["Mg", "2a", 0, 0, 0], ["Mg", "4d", 0, 0.5, 0.25], ["Mn", "2b", 0, 0, 0.5], ["O", "4c", 0, 0.5, 0], ["O", "4e", 0, 0, 0.2408]], "relaxed_in": "r²SCAN+U (U = 1.7 eV on Mn)", "starting_structure": "a calculated one from the Materials Project"}, "values": {"magnetic_order": "antiferromagnetic", "kind_of_order_is_decided_in_this_method": true, "net_moment_μB_per_formula_unit": 0.0, "site_moments_μB": {"Mn": [4.16, -4.16], "O2": [0.04, -0.04]}, "list_of_orders": [{"order": "the ground state's order (spins opposed in all of the Mn–Mn pairs at 4.28 Å and half at 5.24 Å)", "energy_meV_per_magnetic_atom": -48}, {"order": "spins opposed in half of the Mn–Mn pairs at 4.28 Å and half at 5.24 Å", "energy_meV_per_magnetic_atom": -26}, {"order": "parallel spins", "energy_meV_per_magnetic_atom": 0}, {"order": "spins opposed in none of the Mn–Mn pairs at 4.28 Å and all at 5.24 Å", "energy_meV_per_magnetic_atom": 1.1}]}, "ground_state": {"method": "r²SCAN+U", "program": "dft", "energy_above_hull_meV_per_atom": 24}, "notes_on_the_results": {"notes": ["By their coarse meshes of k-points, the list's energies can be several meV off.", "Spins are opposed in all of the Mn–Mn pairs at 4.28 Å and in half at 5.24 Å. The spins form alternating (110) layers, 3.0 Å apart. The pairs that O bridges at over 140° are Mn–O–Mn at 4.28 Å (180°), all opposed.", "This is the lowest state found from four collinear starts. The list's distances and energies, per Mn, are from rougher runs with fewer k-points, on the structure relaxed from parallel spins. With the full k-points, and relaxed only where that promised a gain, this state lies 48 meV per Mn below parallel spins."]}}